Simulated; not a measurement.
{"formula": "Mg2Si2As3P", "space_group": "C2", "property": "point defect", "of": {"defect": "Nb on Si's site"}, "method": {"name": "HSE06 supercell at one k-point, with the atoms held where r²SCAN left them after a search in PBEsol, and corrected for its size", "program": "VASP 6.6.1, with our DFT code for the band gap and the permittivities, and pydefect 0.10.1 for the correction"}, "notes": ["Charges from +1 to −3 were calculated, in a supercell of 48 atoms whose images lie 10.7 Å apart. There, at one mean-value k-point, away from Γ, VASP relaxed 20 defect structures with PBEsol, and then, with r²SCAN, the best at each charge that the defect held. A relaxation stops, often at its first step in the second functional, once it is predicted to gain under 4 meV more in the first or 8 meV in the second, and that gain is counted. One that runs out of steps may have up to 50 meV left. The size correction (after Kumagai and Oba) uses a static permittivity of 10.6 to 10.9 by axis.", "Where Nb has a partly filled d or f shell, its levels are less sure, since its structures and spins come from semilocal functionals, and a hybrid too can misplace such a shell.", "Each charge's spin was chosen at a k-point that splits degenerate levels, and in PBEsol unless another came close there, so a higher one may be the true one. Only the nearest neighbours are listed, so longer bonds may be left out.", "The remaining notes are on the crystal's structure and ground state.", "The gap in r²SCAN is typically 20 to 30% too narrow, by our tests."], "structure": {"cell": {"a": 12.021, "b": 5.885, "c": 5.848, "beta": 118.53}, "sites": [["Mg", "4c", 0.1212, 0, 0.8647], ["Si", "4c", 0.123, 0.4879, 0.3784], ["As", "2a", 0, 0.7034, 0], ["As", "4c", 0.2501, 0.7409, 0.7149], ["P", "2b", 0, 0.2853, 0.5]], "relaxed_in": "r²SCAN", "starting_structure": "a calculated one from the Open Quantum Materials Database"}, "values": {"host_band_gap_eV": 1.84, "stable_charges": [1, 0, -1], "transition_levels": [{"charges": "+1/0", "above_valence_band_eV": 0.68, "below_conduction_band_eV": 1.15}, {"charges": "0/-1", "above_valence_band_eV": 1.62, "below_conduction_band_eV": 0.21}]}, "ground_state": {"method": "r²SCAN", "program": "our DFT code", "energy_above_hull_meV_per_atom": 2, "magnetic_order": "none"}, "notes_on_the_results": {"notes": ["VASP then ran HSE06 on three of the defect's structures and on the perfect cell, with the atoms held. Those are the states that were stable in r²SCAN or might become so, with any other spin that lay lowest in PBEsol but that neither of the two could hold, and the hybrid hasn't tested any other charge. The valence-band top is the perfect cell's highest level, moved by r²SCAN's step from its k-point to the true top, and the gap of 1.8 eV is HSE06's by our DFT code.", "As the Fermi level rises through the gap, the defect's charge goes from +1 to 0, then −1. (+1/0) lies 0.68 eV above the valence-band top and 1.15 eV below the conduction-band bottom. (0/−1) lies 1.62 eV above the valence-band top and 0.21 eV below the conduction-band bottom.", "Counting from the valence-band top, the study from r²SCAN's energies, in the same gap, has (+1/0) at 0.78 eV; (0/−1) at 1.66 eV.", "At a charge of +1, it has 1 P at 2.39 Å and 3 As at 2.47 Å, where Si had 1 P at 2.26 Å and 3 As at 2.36 Å. At a charge of 0, with one unpaired electron and 84% of the atoms' spin on one Nb, it has 1 P at 2.42 Å and 3 As at 2.50 Å, where Si had 1 P at 2.26 Å and 3 As at 2.36 Å. At a charge of −1, with two unpaired electrons and 88% of the atoms' spin on one Nb, it has 1 P at 2.45 Å and 3 As at 2.52 Å, where Si had 1 P at 2.26 Å and 3 As at 2.36 Å."], "on_the_method": {"known_error": "Twenty donors' levels were 0.13 eV from measured ones on average, but the eight deeper than 0.1 eV were 0.3 off and the worst 1.2."}}, "run_times": {"this_property": ["Our DFT code, r²SCAN single point (8 atoms, 60 k-points): 12 s on 4 vCPUs (Intel Xeon Platinum 8259CL).", "Our DFT code, HSE06 single point with band energies (8 atoms, 60 k-points, bands at 4 k-points): 65 s on 16 vCPUs (AMD EPYC).", "Our DFT code, r²SCAN single point with band energies (8 atoms, 5×5×5 k-mesh, bands at 4 k-points): 11 s on 4 vCPUs (AMD EPYC).", "Our DFT code, r²SCAN DFPT Γ-point phonons, permittivity and Born charges with their ground state (8 atoms, 75 k-points, further k-points of its own for the field's response): 75 s on 4 vCPUs (Intel Xeon 6975P-C).", "pydefect, finite-size charge corrections, 26 runs: 2 to 3 s each on 4 vCPUs, summing to 53 s.", "Its runs, timed or not, include those on the perfect crystal, and the semilocal search for the defect's structures."]}}